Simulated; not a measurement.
{"formula": "ZrSn2", "space_group": "P6_222", "property": "electric field gradients and quadrupole couplings", "method": {"name": "r²SCAN", "program": "dft", "known_error": "In our tests on 74 crystals, 83 quadrupole couplings of various elements lay typically 10% from the measured ones, and within 25% four times in five, though small ones can be far off."}, "notes": ["The gradients are for atoms at rest. Vzz is the tensor's principal value of largest size. A coupling is the size of eQVzz/h, for the isotope's tabulated quadrupole moment Q (Stone, IAEA, INDC(NDS)-0833, 2021).", "Spin–orbit coupling is left out, which can move the gradients at and beside Sn. In our tests it moved some heavy elements' by next to nothing, and Bi's in Bi₂Se₃ by over half."], "caution": "Some of these results are doubtful; see the notes after them.", "values": {"sites": {"Zr": {"Vzz_1e21_V_per_m2": -0.89, "asymmetry": 0.5, "Vzz_axis": "along c", "isotope": "91Zr", "quadrupole_coupling_size_MHz": 3.81, "highest_NQR_line_MHz": 1.09}, "Sn": {"Vzz_1e21_V_per_m2": -12.5, "asymmetry": 0.68}}}, "structure": {"cell": {"a": 5.547, "c": 7.686}, "sites": [["Zr", "3c", 0.5, 0, 0], ["Sn", "6i", 0.1673, 0.3346, 0]], "relaxed_in": "r²SCAN", "starting_structure": "a calculated one from the Open Quantum Materials Database"}, "ground_state": {"method": "r²SCAN", "program": "dft", "energy_above_hull_meV_per_atom": 7, "magnetic_order": "none"}, "notes_on_the_results": {"notes": ["At Sn, a coarser mesh of k-points may change the gradient by up to a quarter, or by 0.04 × 10²¹ V/m² where it is small.", "The remaining notes are on the crystal's structure and ground state.", "The crystal lies 7 meV per atom above another structure of this formula, one from the Materials Project in space group Fddd."]}, "run_times": {"this_property": ["r²SCAN single point with electric field gradients (9 atoms, 2,475 k-points): 15 s on 16 vCPUs (AMD EPYC).", "r²SCAN single point with electric field gradients (9 atoms, 1,296 k-points): 35 s on 4 vCPUs (Intel Xeon).", "Together these used 6.3 vCPU-minutes."]}}